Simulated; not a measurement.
{"formula": "BaSrHfS4", "space_group": "I4mm", "property": "large polarons", "method": {"name": "r²SCAN+rVV10, by Fröhlich's model and Feynman's solution of it, from the band masses, the Born charges and the vibrations at Γ, with the response to a field in r²SCAN", "program": "dft", "known_error": "In our tests on six simple semiconductors and halides, the electrons' coupling lay within 20% of the value that follows from measurements in five (listed by Devreese, arXiv:cond-mat/0004497) and was half of it in CuCl (whose measured phonon we took from memory), and holes, edges of d or f bands and compounds of Pb, Bi or Po weren't tested."}, "notes": ["The values leave out spin–orbit coupling."], "caution": "Some of these results are doubtful; see the notes after them.", "structure": {"cell": {"a": 4.899, "c": 15.404}, "sites": [["Ba", "2a", 0, 0, 0], ["Sr", "2a", 0, 0, 0.2834], ["Hf", "2a", 0, 0, 0.6419], ["S", "2a", 0, 0, 0.475], ["S", "2a", 0, 0, 0.806], ["S", "4b", 0, 0.5, 0.1449]], "relaxed_in": "r²SCAN+rVV10", "starting_structure": "a calculated one from the Alexandria database"}, "values": {"electron_frohlich_coupling": null, "electron_polaron_binding_meV": null, "electron_polaron_mass_m_e": null, "hole_frohlich_coupling": null, "hole_polaron_binding_meV": null, "hole_polaron_mass_m_e": null, "mean_longitudinal_polar_phonon_meV": null}, "ground_state": {"method": "r²SCAN+rVV10", "program": "dft", "energy_above_hull_meV_per_atom": 72, "magnetic_order": "none"}, "notes_on_the_results": {"notes": ["A vibration at Γ is too near zero to tell whether the crystal would distort. It lies at 11i cm⁻¹, and its kinetic energy is 55% Sr and 42% S. The model can't be solved with that vibration. ε∞, which doesn't depend on the vibrations, is 6.18.", "The remaining notes are on the crystal's structure and ground state.", "At its size, the gap in r²SCAN+rVV10 is typically 20 to 40% too narrow, by our tests, and can be under half the real one."]}, "run_times": {"this_property": ["r²SCAN+rVV10 finite-difference Γ-point phonons with their ground state, 2 runs (7 atoms): 71 s (147 k-points) and 3.2 min (512 k-points) on 16 vCPUs (Intel Xeon).", "r²SCAN DFPT permittivity and Born charges with their ground state (7 atoms, 147 k-points, further k-points of its own for the field's response): 24 s on 16 vCPUs (AMD EPYC).", "r²SCAN+rVV10 single point with band energies, 3 runs (7 atoms, 75 k-points): from 12 s (bands at 7 k-points) to 16 s (bands at 49 k-points) on 4 vCPUs (Intel Xeon), summing to 43 s.", "Together these used 80 vCPU-minutes."]}}